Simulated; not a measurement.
{"formula": "FeNb2Se4", "space_group": "C2/m", "property": "electric field gradients and quadrupole couplings", "method": {"name": "r²SCAN", "program": "dft", "known_error": "In our tests on 74 crystals, none a known magnet or with a U, 83 quadrupole couplings lay typically 10% from the measured ones, but small ones can be far off, and in four salts with nearly degenerate d orbitals Fe's Mössbauer splittings were mostly 1.6 to 3 times too large."}, "notes": ["The gradients are for atoms at rest. Vzz is the tensor's principal value of largest size. A coupling is the size of eQVzz/h, for the isotope's tabulated quadrupole moment Q (Stone, IAEA, INDC(NDS)-0833, 2021). A site's number counts its element's sites in the structure's order.", "The gradients are those of the magnetic state, whose order, uneven filling of the orbitals or slight distortion can give a site a gradient or an asymmetry that the structure's symmetry forbids. Where it makes a site's atoms differ, the largest is given. An NQR line leaves out the hyperfine field of that order, which would split it.", "The remaining notes are on the crystal's structure and ground state.", "Without a U, r²SCAN can turn an insulating sulfide or selenide with moments into a metal, as r²SCAN did GaV₄S₈ in our tests, though most such metals had no gap in HSE06 either.", "r²SCAN can give a metal moments that are too large, or that the real one lacks, and can choose the wrong order.", "r²SCAN puts the magnetic metals Cr, Fe and Co too low in energy beside many of their compounds, so this crystal's energy above the hull may be too high."], "caution": "Some of these results are doubtful; see the notes after them.", "structure": {"cell": {"a": 13.887, "b": 3.508, "c": 6.327, "beta": 116.1}, "sites": [["Fe", "2a", 0, 0, 0], ["Nb", "4i", 0.2554, 0, 0.3161], ["Se", "4i", 0.1026, 0, 0.4428], ["Se", "4i", 0.3627, 0, 0.0251]], "relaxed_in": "r²SCAN", "starting_structure": "a calculated one from the Alexandria database"}, "values": {"sites": {"Fe": {"Vzz_1e21_V_per_m2": 13.7, "asymmetry": 0.25}, "Nb": {"Vzz_1e21_V_per_m2": -2.53, "asymmetry": 0.83, "Vzz_axis": "towards a neighbouring Se", "isotope": "93Nb", "quadrupole_coupling_size_MHz": 19.6, "highest_NQR_line_MHz": 3.08}, "Se1": {"Vzz_1e21_V_per_m2": 4.6, "asymmetry": 0.22}, "Se2": {"Vzz_1e21_V_per_m2": -4.4, "asymmetry": 0.57}}}, "ground_state": {"method": "r²SCAN", "program": "dft", "energy_above_hull_meV_per_atom": 62, "magnetic_order": "antiferromagnetic"}, "notes_on_the_results": {"notes": ["By Löwdin's projections, Nb's d orbitals hold 4.19 electrons, and dxy + dx²−y² − (dxz + dyz)/2 − dz² is −0.20, with z along the axis of Vzz. These counts move charge from anions to cations, so they compare only between sites with like neighbours, and to about 0.03 electron. A positive imbalance makes Vzz more positive, but uneven p orbitals, which aren't counted, often outweigh it.", "At Fe, Se1 and Se2, a coarser mesh of k-points may change the gradient by up to a quarter, or by 0.04 × 10²¹ V/m² where it is small.", "Where the asymmetry is near 1, Vzz's sign and axis say little."]}, "run_times": {"this_property": ["r²SCAN single point with electric field gradients, 2 runs (14 atoms, spin-polarised): 58 s (400 k-points) and 94 s (800 k-points) on 16 vCPUs (AMD EPYC).", "r²SCAN single point (14 atoms, 384 k-points, spin-polarised): 2.1 min on 16 vCPUs (AMD EPYC).", "Together these used 74 vCPU-minutes."]}}